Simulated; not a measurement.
{"formula": "ZnGa3", "space_group": "P4/mmm", "property": "relaxed structure and formation energy", "method": {"name": "r²SCAN", "program": "dft", "known_error": "On alloys and other crystals with few anions or none in our tests, it missed measured formation enthalpies by 0.05 eV per atom and volumes by 1.5% on average. Its competing phases and elements may have used any of our builds. Put on one zero, their energies agreed within 0.13 meV per atom in nine of ten, but about one magnetic run in fifty ended in another state."}, "notes": ["A learned potential took the relaxation's first steps, and DFT finished it. No distortion of lower symmetry was looked for, except any that an order of spins or orbitals brings, so the crystal may be unstable against one.", "The hull is built from a list of measured and predicted phases of these elements, in the same method. Most of those were relaxed by a learned potential and then loosely by DFT, which in a few left the potential's cell as it was.", "The states at the Fermi level are averaged over about 0.1 eV.", "A label such as Ga1 counts that element's sites, in the structure's order.", "The formation energy is relative to hcp Zn and α-Ga."], "structure": {"cell": {"a": 2.888, "c": 8.09}, "sites": [["Zn", "1a", 0, 0, 0], ["Ga", "1b", 0, 0, 0.5], ["Ga", "2h", 0.5, 0.5, 0.2374]], "relaxed_in": "r²SCAN", "before_relaxation": {"source": "a calculated one from the Alexandria database", "space_group": "P4/mmm", "cell": {"a": 2.871, "c": 8.633}, "sites": [["Zn", "1a", 0, 0, 0], ["Ga", "1b", 0, 0, 0.5], ["Ga", "2h", 0.5, 0.5, 0.2329]]}}, "values": {"formation_energy_eV_per_atom": 0.122, "energy_above_hull_meV_per_atom": 122, "cohesive_energy_eV_per_atom": 2.38, "band_gap_eV": 0.0, "states_at_fermi_level_per_eV_per_atom": 0.33, "unenhanced_sommerfeld_coefficient_mJ_per_K2_per_mol_of_atoms": 0.77, "density_g_per_cm3": 6.76, "volume_Å3_per_atom": 16.87, "magnetic_order": "none", "dimensions_of_bonding": 3, "is_polar": false, "nearest_neighbours_Å": {"Zn–Ga": 2.8, "Ga–Ga": 2.89}, "neighbours": {"Zn": "8 Ga at 2.80 Å and 4 Zn at 2.89 Å [cuboctahedron]", "Ga1": "12 Ga (4 at 2.89 and 8 at 2.95 Å) [cuboctahedron]", "Ga2": "4 Zn at 2.80 Å and 8 Ga (4 at 2.89 and 4 at 2.95 Å) [cuboctahedron]"}, "lowest_mixture_of_other_formulas": [{"formula": "Ga", "share_of_atoms": 0.75}, {"formula": "Zn", "share_of_atoms": 0.25}], "energy_above_that_mixture_meV_per_atom": 122}, "notes_on_the_results": {"notes": ["Another structure of this formula, one from the Materials Project in space group Pm-3m, lies 8 meV per atom above the crystal.", "No moments survive from a start with parallel spins."]}, "run_times": {"relaxation_and_ground_state": ["The learned potential PET-MAD, first guess at the structure, which DFT may not use (4 atoms): 15 s on 4 vCPUs (Intel Xeon).", "r²SCAN single point, 3 runs (4 atoms): from 3 s (432 k-points, light settings) to 7 s (432 k-points, spin-polarised, light settings) on 4 vCPUs, summing to 14 s.", "r²SCAN relaxation (4 atoms, 588 k-points, 13 steps): 10 s on 4 vCPUs (AMD EPYC).", "r²SCAN relaxation (4 atoms, 3,072 k-points, 8 steps): 9 s on 16 vCPUs (AMD EPYC).", "r²SCAN single point with band energies (4 atoms, 726 k-points, bands at 288 k-points): 8 s on 4 vCPUs (AMD EPYC).", "Together these used 5.5 vCPU-minutes."]}}